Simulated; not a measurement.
{"material": "Rh(001) on Ca-ended CaZrO₃(010) (orthorhombic perovskite structure)", "family": "metal films on oxides and halides", "design": {"metal": "Rh(001)", "substrate": "CaZrO3(010):Ca"}, "interface": "Rh(001) on Ca-ended CaZrO₃(010) (orthorhombic perovskite structure)", "metal_structure": "fcc", "model": "A clean film on a clean face, at 0 K. It is strained to a common cell with at least six of its atoms to a layer, and never to a smaller one or a multiple of that, even where the two lattices match, so it usually meets the face at many different sites. The work of adhesion is the work to part them, or twice the metal's surface energy if that is less. The contact angle follows from it by the Young–Dupré equation.", "method": "r²SCAN+rVV10 with PAW at 450 eV, in the DFT code. The learned potential PET-MAD searched for the face's reconstruction and the film's placing, and DFT relaxed the lowest that it found, with the ceramic's lower half held and the film's outer layers rigid. There is no dipole correction. Each material's crystal and surface energy, and an insulator's band edges, were calculated once beforehand, and aren't among this design's timed runs.", "check_against_measurements": {"summary": "The work of adhesion was compared with published wetting, mostly read at second hand (Harding 1970, Ogino 1973, Li 1992, Gladkikh 2015, and others). Nearly all is of liquid drops, whose works were divided by 0.78, the median ratio of the liquids' measured tensions to the calculated surface energies. On 46 pairs, changes were 0.73 J/m² off, against 0.84 for predicting none, but changes of substrate alone were no better than predicting none, and Fe, Co and Ni on silica came out about 1 J/m² too low. So the least change is supported only for a change of metal. A single contact angle, fitted to all pairs, does better, at 0.60. Pairs that reacted in the laboratory were left out, though some are allowed here, such as Ti on MgO. The angle was not scored, and the height and the barrier are unchecked. Three pairs that were found later, on Y₂O₃ and BaTiO₃, were missed by 0.4 to 0.6 J/m², and leave those figures nearly as they are. Only 16 of the listed crystals were compared, so the rest are unchecked, as are films of Sb, Bi and compounds.", "properties": {"work of adhesion": {"bar": "missed, with an error in a change of 0.73 J/m² where at most 0.45 was allowed, and 73% of signs right where 80% were needed", "least_change_taken_as_resolved": "0.8 J/m²"}}, "failed": {"a work of adhesion's change between two substrates": "an error in a change of 0.68 J/m², against a bar of 0.45 and 0.60 for predicting no change"}}, "warnings": ["This face's ending names its highest atoms, or an ionic crystal's highest cation, which needn't make up its whole outer plane."], "work_of_adhesion_J_per_m2": 1.38, "work_to_part_J_per_m2": 1.38, "work_to_part_before_sides_relax_J_per_m2": 1.74, "work_to_part_by_PET_MAD_J_per_m2": 0.96, "given_back_as_sides_relax_J_per_m2": {"film": 0.22, "ceramic": 0.14}, "contact_angle_degrees": 124, "metal_surface_energy_J_per_m2": 3.08, "ceramic_surface_energy_mean_of_both_faces_J_per_m2": 1.48, "first_layer_above_highest_ceramic_atom_angstrom": 2.29, "first_layer_to_nearest_ceramic_atom": {"Rh–Ca": {"least_angstrom": 2.76, "mean_angstrom": 3.02, "film_atoms": 9, "film_atoms_near_the_least": 6, "near_means_within_angstrom": 0.35}, "Rh–O": {"least_angstrom": 2.08, "mean_angstrom": 2.84, "film_atoms": 9, "film_atoms_near_the_least": 3, "near_means_within_angstrom": 0.35}, "Rh–Zr": {"least_angstrom": 4.13, "mean_angstrom": 4.56, "film_atoms": 9, "film_atoms_near_the_least": 3, "near_means_within_angstrom": 0.35}}, "in_the_top_angstrom_of_a_cell_of_the_bare_face": "2 O and 2 Ca", "area_angstrom2": 64.1, "film_principal_strains": [0.0128, -0.0207], "angle_as_laid_between_film_shortest_in_plane_bond_and_face_shortest_repeat_degrees": 46.0, "k_mesh": [3, 3, 1], "electron_barrier_with_HSE06_edges_eV": 2.51, "ceramic_HSE06_gap_on_its_mesh_eV": 5.66, "barrier_range_over_the_middle_atoms_eV": 0.23, "barrier_definition": "The bulk's HSE06 conduction edge, lined up on the electrostatic potential at the slab's middle atoms, less the slab's r²SCAN+rVV10 Fermi level. The range is the span of those atoms' line-ups. That span is between single sites of a thin, relaxed slab, and isn't the mean's error. In 173 test designs the innermost atoms alone moved the mean by at most about 0.25 eV.", "bulk_HSE06_and_r2SCAN_edges_seconds_on_16_CPUs": 69, "crystals": ["CaZrO₃ is indexed in Pnma, with a = 5.755 Å, b = 7.991 Å, c = 5.565 Å, as DFT relaxed it. It started from the Crystallography Open Database's entry 1532747, which PET-MAD relaxed first."], "structure_relaxed_by_PET_MAD": {"cell_angstrom": [[5.565, 5.755, 0.0], [-5.565, 5.755, 0.0], [0.0, 0.0, 33.423]], "elements": ["Ca", "Ca", "Ca", "Ca", "O", "O", "O", "O", "O", "O", "O", "O", "Zr", "Zr", "Zr", "Zr", "O", "O", "O", "O", "Ca", "Ca", "Ca", "Ca", "O", "O", "O", "O", "O", "O", "O", "O", "Zr", "Zr", "Zr", "Zr", "O", "O", "O", "O", "Ca", "Ca", "Ca", "Ca", "O", "O", "O", "O", "O", "O", "O", "O", "Zr", "Zr", "Zr", "Zr", "O", "O", "O", "O", "Ca", "Ca", "Ca", "Ca", "O", "O", "O", "O", "O", "O", "O", "O", "Zr", "Zr", "Zr", "Zr", "O", "O", "O", "O", "Rh", "Rh", "Rh", "Rh", "Rh", "Rh", "Rh", "Rh", "Rh", "Rh", "Rh", "Rh", "Rh", "Rh", "Rh", "Rh", "Rh", "Rh", "Rh", "Rh", "Rh", "Rh", "Rh", "Rh", "Rh", "Rh", "Rh", "Rh", "Rh", "Rh", "Rh", "Rh", "Rh", "Rh", "Rh", "Rh"], "positions_angstrom": [[-2.733, 5.438, 19.746], [2.807, 5.407, 19.75], [-0.114, 8.513, 19.705], [0.004, 2.44, 19.759], [-2.18, 3.143, 19.81], [-2.354, 8.847, 19.92], [5.103, 5.663, 19.923], [-0.523, 6.213, 19.937], [1.761, 6.842, 18.249], [-3.889, 6.875, 18.347], [1.089, 9.718, 18.193], [1.036, 4.014, 18.352], [2.817, 8.607, 17.932], [2.727, 2.863, 17.896], [-5.554, 5.7, 17.882], [-0.001, 5.785, 17.963], [-1.7, 4.665, 17.467], [3.825, 4.614, 17.489], [-1.023, 1.723, 17.502], [-1.093, 7.537, 17.475], [2.81, 6.039, 15.902], [-2.708, 6.035, 15.872], [-0.095, 3.197, 15.897], [-0.011, 8.891, 15.885], [2.24, 8.366, 15.85], [2.157, 2.626, 15.891], [-4.973, 5.487, 15.874], [0.559, 5.533, 15.896], [-1.068, 1.734, 14.323], [-1.102, 7.48, 14.347], [-1.688, 4.604, 14.327], [3.864, 4.606, 14.341], [-5.57, 5.748, 13.882], [-0.0, 5.752, 13.886], [2.79, 8.62, 13.877], [2.781, 2.874, 13.884], [1.092, 9.769, 13.427], [1.095, 4.024, 13.431], [1.688, 6.892, 13.422], [-3.871, 6.893, 13.428], [-2.859, 5.455, 11.866], [2.706, 5.455, 11.866], [0.076, 8.333, 11.866], [0.076, 2.578, 11.866], [-2.177, 3.12, 11.866], [-2.178, 8.875, 11.866], [4.96, 5.998, 11.866], [-0.605, 5.998, 11.866], [1.654, 6.937, 10.366], [-3.911, 6.937, 10.366], [1.128, 9.814, 10.365], [1.128, 4.059, 10.365], [2.785, 8.618, 9.888], [-2.78, 8.618, 9.888], [-0.002, 11.496, 9.888], [-0.002, 5.741, 9.888], [-1.665, 4.584, 9.385], [3.899, 4.584, 9.385], [-1.117, 1.706, 9.384], [-1.117, 7.461, 9.384], [2.939, 6.009, 7.749], [-2.625, 6.009, 7.749], [-0.157, 3.131, 7.749], [-0.157, 8.887, 7.749], [2.148, 8.412, 7.872], [2.148, 2.656, 7.872], [-4.93, 5.534, 7.872], [0.634, 5.534, 7.872], [-1.201, 1.574, 6.319], [-1.201, 7.33, 6.319], [-1.581, 4.452, 6.319], [3.983, 4.452, 6.319], [-5.436, 5.768, 5.963], [0.129, 5.768, 5.963], [2.654, 8.645, 5.963], [2.654, 2.89, 5.963], [1.073, 9.754, 5.5], [1.073, 3.999, 5.5], [1.71, 6.876, 5.5], [-3.855, 6.876, 5.5], [-0.387, 6.67, 22.029], [1.433, 4.885, 22.335], [-2.326, 8.755, 21.987], [-2.271, 4.888, 22.435], [-0.409, 3.015, 22.445], [-4.091, 6.864, 22.332], [1.482, 8.761, 22.256], [3.293, 6.866, 22.344], [-0.311, 10.821, 21.972], [-0.434, 8.767, 23.947], [1.397, 6.842, 24.095], [3.339, 4.912, 24.059], [-2.218, 6.866, 24.089], [-0.398, 4.941, 24.195], [1.51, 2.999, 24.132], [-4.181, 4.916, 24.115], [-2.293, 2.986, 24.198], [-0.404, 1.064, 24.152], [-0.407, 6.835, 26.029], [1.448, 4.917, 26.029], [-2.262, 8.754, 26.029], [-2.262, 4.917, 26.029], [-0.407, 2.998, 26.029], [-4.117, 6.835, 26.029], [1.448, 8.754, 26.029], [3.303, 6.835, 26.029], [-0.407, 10.672, 26.029], [-0.407, 8.754, 27.923], [1.448, 6.835, 27.923], [3.303, 4.917, 27.923], [-2.262, 6.835, 27.923], [-0.407, 4.917, 27.923], [1.448, 2.998, 27.923], [-4.117, 4.917, 27.923], [-2.262, 2.998, 27.923], [-0.407, 1.08, 27.923]]}, "structure_relaxed_by_DFT": {"cell_angstrom": [[5.565, 5.755, 0.0], [-5.565, 5.755, 0.0], [0.0, 0.0, 33.423]], "elements": ["Ca", "Ca", "Ca", "Ca", "O", "O", "O", "O", "O", "O", "O", "O", "Zr", "Zr", "Zr", "Zr", "O", "O", "O", "O", "Ca", "Ca", "Ca", "Ca", "O", "O", "O", "O", "O", "O", "O", "O", "Zr", "Zr", "Zr", "Zr", "O", "O", "O", "O", "Ca", "Ca", "Ca", "Ca", "O", "O", "O", "O", "O", "O", "O", "O", "Zr", "Zr", "Zr", "Zr", "O", "O", "O", "O", "Ca", "Ca", "Ca", "Ca", "O", "O", "O", "O", "O", "O", "O", "O", "Zr", "Zr", "Zr", "Zr", "O", "O", "O", "O", "Rh", "Rh", "Rh", "Rh", "Rh", "Rh", "Rh", "Rh", "Rh", "Rh", "Rh", "Rh", "Rh", "Rh", "Rh", "Rh", "Rh", "Rh", "Rh", "Rh", "Rh", "Rh", "Rh", "Rh", "Rh", "Rh", "Rh", "Rh", "Rh", "Rh", "Rh", "Rh", "Rh", "Rh", "Rh", "Rh"], "positions_angstrom": [[-2.731, 5.441, 19.68], [2.795, 5.39, 19.696], [-0.092, 8.494, 19.657], [0.022, 2.439, 19.692], [-2.13, 3.168, 19.795], [-2.326, 8.849, 19.886], [5.076, 5.689, 19.888], [-0.542, 6.22, 19.897], [1.751, 6.873, 18.264], [-3.892, 6.892, 18.327], [1.118, 9.753, 18.211], [1.056, 4.033, 18.341], [2.827, 8.613, 17.918], [2.741, 2.863, 17.86], [-5.553, 5.703, 17.848], [0.006, 5.787, 17.927], [-1.698, 4.681, 17.443], [3.825, 4.631, 17.467], [-1.018, 1.738, 17.476], [-1.076, 7.557, 17.45], [2.828, 6.059, 15.875], [-2.707, 6.04, 15.841], [-0.095, 3.21, 15.866], [-0.007, 8.896, 15.848], [2.248, 8.385, 15.851], [2.154, 2.63, 15.876], [-4.968, 5.485, 15.862], [0.573, 5.55, 15.888], [-1.07, 1.732, 14.323], [-1.1, 7.482, 14.338], [-1.68, 4.605, 14.325], [3.868, 4.607, 14.338], [-5.57, 5.75, 13.868], [0.003, 5.757, 13.871], [2.794, 8.625, 13.868], [2.782, 2.878, 13.872], [1.089, 9.763, 13.428], [1.09, 4.02, 13.431], [1.694, 6.892, 13.422], [-3.865, 6.887, 13.429], [-2.859, 5.455, 11.866], [2.706, 5.455, 11.866], [0.076, 8.333, 11.866], [0.076, 2.578, 11.866], [-2.177, 3.12, 11.866], [-2.178, 8.875, 11.866], [4.96, 5.998, 11.866], [-0.605, 5.998, 11.866], [1.654, 6.937, 10.366], [-3.911, 6.937, 10.366], [1.128, 9.814, 10.365], [1.128, 4.059, 10.365], [2.785, 8.618, 9.888], [-2.78, 8.618, 9.888], [-0.002, 11.496, 9.888], [-0.002, 5.741, 9.888], [-1.665, 4.584, 9.385], [3.899, 4.584, 9.385], [-1.117, 1.706, 9.384], [-1.117, 7.461, 9.384], [2.939, 6.009, 7.749], [-2.625, 6.009, 7.749], [-0.157, 3.131, 7.749], [-0.157, 8.887, 7.749], [2.148, 8.412, 7.872], [2.148, 2.656, 7.872], [-4.93, 5.534, 7.872], [0.634, 5.534, 7.872], [-1.201, 1.574, 6.319], [-1.201, 7.33, 6.319], [-1.581, 4.452, 6.319], [3.983, 4.452, 6.319], [-5.436, 5.768, 5.963], [0.129, 5.768, 5.963], [2.654, 8.645, 5.963], [2.654, 2.89, 5.963], [1.073, 9.754, 5.5], [1.073, 3.999, 5.5], [1.71, 6.876, 5.5], [-3.855, 6.876, 5.5], [-0.396, 6.672, 21.974], [1.427, 4.894, 22.292], [-2.332, 8.752, 21.965], [-2.272, 4.889, 22.356], [-0.421, 3.014, 22.356], [-4.113, 6.863, 22.283], [1.44, 8.764, 22.221], [3.287, 6.869, 22.276], [-0.333, 10.826, 21.916], [-0.437, 8.77, 23.979], [1.389, 6.846, 24.036], [3.336, 4.909, 24.008], [-2.22, 6.873, 24.022], [-0.406, 4.942, 24.13], [1.494, 3.003, 24.073], [-4.187, 4.921, 24.05], [-2.299, 2.989, 24.13], [-0.414, 1.067, 24.095], [-0.414, 6.84, 25.97], [1.441, 4.922, 25.97], [-2.269, 8.758, 25.97], [-2.269, 4.922, 25.97], [-0.414, 3.003, 25.97], [-4.124, 6.84, 25.97], [1.441, 8.758, 25.97], [3.296, 6.84, 25.97], [-0.414, 10.677, 25.97], [-0.414, 8.758, 27.865], [1.441, 6.84, 27.865], [3.296, 4.922, 27.865], [-2.269, 6.84, 27.865], [-0.414, 4.922, 27.865], [1.441, 3.003, 27.865], [-4.124, 4.922, 27.865], [-2.269, 3.003, 27.865], [-0.414, 1.085, 27.865]]}, "run_times": ["search of a film's placings with PET-MAD (116 atoms): 107 s on 16 vCPUs (AMD EPYC).", "r²SCAN+rVV10 relaxation of a slab, 5 runs (36 to 116 atoms): 41 to 286 s each on 16 vCPUs (AMD EPYC, Intel Xeon).", "r²SCAN+rVV10 levels of a slab (116 atoms): 78 s on 16 vCPUs (AMD EPYC)."]}